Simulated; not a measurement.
{"formula": "RuRh6Pd", "space_group": "P4/mmm", "property": "orbital make-up of the electronic states", "method": {"name": "r²SCAN, with Löwdin's projections of the states", "program": "our DFT code", "known_error": "In our tests on 61 crystals, our DFT code and VASP agreed within 0.05 eV on a centre and 1 point on a share nine times in ten, but another choice of orbitals often changes a share by 10 to 60% of itself, and typically moves a centre by 0.1 eV, or by 0.3 for an early metal's d and 0.7 for a metal's p."}, "notes": ["Our DFT code projects the states on free atoms' orbitals, made orthogonal by Löwdin's method, and our own script averages over energy, so counts and shares are approximate.", "A shell's centre is the mean energy of the middle 80% of its filled states, over all its element's atoms, and its marks are the means around their 10% and 90% points. Its count includes its share of the bonds, so a formally empty shell has one too.", "Energies are from the Fermi level, and states are counted down to −12 eV. A shell may have gaps between its marks, so its centre is a mean and needn't be a level. Weight in a distant band can pull a mark far out, and the centre too.", "Densities of states are of both spins, and are converged to about 5%, except beside narrow peaks and in dips. Those at the Fermi level are averaged over about 0.1 eV, so beside a steep edge they take in its tail.", "The rest of the states lies in shells that aren't named, such as most elements' outer s, or in no orbital, as between the atoms. Most metals' empty p shells aren't projected on, so their neighbours' counts and shares take in part of that weight."], "values": {"filled_shells": {"Ru 4d": {"electrons_per_atom": 7.1, "centre_eV": -3.19, "lower_mark_eV": -5.7, "upper_mark_eV": -0.6}, "Rh 4d": {"electrons_per_atom": 8.1, "centre_eV": -3.04, "lower_mark_eV": -5.5, "upper_mark_eV": -0.7}, "Pd 4d": {"electrons_per_atom": 9.2, "centre_eV": -3.41, "lower_mark_eV": -5.4, "upper_mark_eV": -1.0}}, "states_at_the_fermi_level_per_eV_per_atom": 1.12, "mean_states_per_eV_per_atom_in_ranges_from_the_fermi_level": {"−1.5 to 0 eV": 1.28, "−0.3 to 0 eV": 1.19, "0 to 0.3 eV": 1.1, "0 to 1.5 eV": 1.05}, "shares_at_the_fermi_level_percent": {"Rh 4d": 73, "Ru 4d": 13, "Pd 4d": 9, "the rest": 6}, "states_at_the_fermi_level_per_eV_per_atom_of_its_element": {"Ru 4d": 1.14, "Rh 4d": 1.09, "Pd 4d": 0.78}}, "structure": {"cell": {"a": 3.805, "c": 7.64}, "sites": [["Ru", "1a", 0, 0, 0], ["Rh", "1c", 0.5, 0.5, 0], ["Rh", "1d", 0.5, 0.5, 0.5], ["Rh", "4i", 0, 0.5, 0.2434], ["Pd", "1b", 0, 0, 0.5]], "relaxed_in": "r²SCAN", "starting_structure": "a calculated one from the Alexandria database"}, "ground_state": {"method": "r²SCAN", "program": "our DFT code", "energy_above_hull_meV_per_atom": 34, "magnetic_order": "none"}, "notes_on_the_results": {"notes": ["Within 1.5 eV of the Fermi level the density of states, per eV and atom and averaged over about 0.1 eV, is highest (1.79) at +0.55 eV. Within 1.5 eV of the Fermi level it is lowest (0.25) at the upper end of that range."]}, "run_times": {"this_property": ["Our DFT code, r²SCAN single point with density of states (8 atoms, 405 k-points, 2,601-point k-mesh for the density of states): 46 s on 4 vCPUs (AMD EPYC)."]}}